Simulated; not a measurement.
{"material": "amorphous SiO₂/largely crystalline HfO₂ with an oxide layer of 75% Yb and 25% Ta", "family": "dipole layers between amorphous silica and largely crystalline hafnia", "design": {"dopant": "Yb", "codopant": "Ta", "share": 25}, "added_cations_1e14_per_cm2": {"Ta": 1.81, "Yb": 5.44}, "method": "Learned potentials made this structure. NEP89 quenched the two films, and PET-MAD relaxed them, and then, with every mass set to 25 u, melted the middle of the stack at 5000 K, held it at 3200 K for 4.5 ps, cooled it to 1400 K in 9 ps and then to 100 K, and relaxed it. r²SCAN in VASP at 420 eV (PAW, Γ point, dipole correction) then relaxed it for up to 12 steps, towards 0.12 eV/Å. Atoms tagged 0 stayed where the potentials put them, and those tagged 2 moved as one body. A threshold shift is the vacuum step of a blank, which is the same stack with a layer of HfO₂, less this stack's. The learned potential is poor for open 4f shells, so it melted Lu in place of Yb, and only the DFT relaxation tells the two apart. There Yb is trivalent, with its 4f electrons held in the core, so their levels are left out of the gap. Our DFT code has no PAW file of Eu, Gd or Yb with 4f in the core, so VASP calculated these cells. The undoped ones are our DFT code's.", "check_against_measurements": "This method missed its check: for six elements, differences between mean shifts were 0.32 V off, where 0.25 was allowed and predicting no change gives 0.44. That supports a large change's direction, and not its size. The other quantities are unchecked. No measured shift was compared for Yb.", "limits": "There is no silicon channel, gate metal or fixed charge, and the layer was put at the interface by hand. The potentials have no explicit long-range electrostatics. PET-MAD's energies favour large dipoles more than r²SCAN's do, so it probably exaggerates differences between layers. The slab's free faces can set its gap. The melt's height is fixed by an assumed volume for each oxide, which the added thickness mostly repeats.", "note": "This is one small glass. Its step scatters from glass to glass by 0.6 to 1.2 V, depending on the layer, so only the mean of many is a prediction. A state's shares are of its weight inside VASP's PAW spheres, and another division would give other shares.", "zero_of_the_shifts": "The blank only adds HfO₂ to HfO₂, which should shift nothing, yet its vacuum step lies 0.26 ± 0.05 V from that of the stack with no layer, for an unknown cause. So the zero of these shifts is unsure by about that much, and those from the blank were mostly more negative than the measured ones.", "threshold_shift_of_all_cells_V": {"mean": 0.003, "standard_error": 0.075, "cells": 128, "mean_from_the_stack_with_no_layer": 0.268}, "r2SCAN": {"vacuum_step_hafnia_less_silica_eV": -1.598, "slab_gap_eV": 3.621, "highest_filled_state_shares": {"Si": 0.0, "O": 0.92, "Hf": 0.08, "Yb": 0.0, "Ta": 0.0}, "lowest_empty_state_shares": {"Si": 0.0, "O": 0.21, "Hf": 0.77, "Yb": 0.01, "Ta": 0.02}, "threshold_shift_V": 0.438, "largest_force_left_eV_per_angstrom": 0.266, "dopants": {"Ta": {"effective_coordination_number": 4.98, "oxygen_bond_angstrom": 1.935, "share_of_its_oxygens_on_Si": 0.1, "share_of_its_oxygens_on_Hf": 0.7}, "Yb": {"effective_coordination_number": 5.6, "oxygen_bond_angstrom": 2.214, "share_of_its_oxygens_on_Si": 0.56, "share_of_its_oxygens_on_Hf": 0.48}}, "Si_O_Si_bridges": 41, "oxygens_on_one_Si": 15, "O_O_bonds": 0}, "structure_from_the_learned_potentials": {"cell_angstrom": [10.5, 10.5, 30.0], "elements": "Si Si O O Si O Si O Si Si O O O O O O Si O O Si O O Si O O O O O Si O O O O Si O O Si Si O O Si O Si Si O O Si Si O O O O O O Si O O O O O O O Si O O Si O Si Si O O Si O O O O O O Hf O Hf O O O Hf O O O O O O O Hf O O Hf O O O Hf O Hf Hf Hf Hf O Hf O Hf Hf O Hf O O O O O Hf O O Hf Hf O O Hf Hf O O O O O O O O O Hf Hf O O O Hf O Hf Hf O O Yb O O O O Yb O O Yb Yb O O O Ta O Ta Yb Yb O O", "tags": "0101000011100001110111100100111111100110000111000101011000111001111011102221111221112111112212221111212212212112212121122121211112111222112111121111111111111111111111", "positions_angstrom": [[4.026, 0.804, 6.395], [8.816, 4.485, 10.606], [7.85, 9.579, 5.549], [8.163, 5.852, 10.027], [6.425, 9.243, 6.306], [7.815, 1.216, 8.763], [9.622, 6.257, 6.224], [5.628, 2.714, 9.042], [4.991, 7.057, 11.427], [2.64, 2.593, 10.899], [1.399, 5.71, 12.115], [0.784, 2.546, 5.704], [5.471, 4.987, 5.755], [0.204, 5.222, 5.524], [9.85, 6.064, 7.843], [6.084, 7.401, 10.264], [6.907, 2.055, 9.832], [2.011, 10.013, 9.91], [6.724, 6.075, 7.816], [6.705, 6.152, 9.429], [10.261, 4.384, 9.895], [3.501, 3.872, 10.435], [2.253, 1.558, 13.148], [9.876, 7.841, 5.877], [8.093, 5.905, 5.714], [4.83, 8.446, 12.219], [2.8, 4.302, 5.643], [1.184, 4.244, 7.717], [5.372, 4.92, 13.818], [6.427, 1.264, 11.104], [1.408, 6.349, 9.487], [2.088, 2.01, 9.503], [6.989, 1.19, 14.612], [4.682, 3.982, 9.327], [5.684, 5.036, 9.984], [3.598, 0.368, 7.928], [8.024, 10.09, 8.672], [1.994, 6.665, 10.985], [5.344, 6.019, 12.647], [4.524, 2.376, 6.239], [1.084, 0.961, 6.007], [5.212, 10.276, 5.922], [9.383, 9.387, 6.119], [8.886, 9.292, 11.548], [0.553, 10.394, 16.827], [3.572, 1.571, 11.748], [1.238, 4.073, 6.105], [2.177, 0.593, 8.717], [4.113, 4.438, 7.896], [7.994, 10.139, 12.646], [6.049, 7.687, 5.908], [3.586, 6.672, 10.766], [2.629, 0.649, 5.526], [8.157, 9.385, 10.11], [8.296, 0.49, 13.951], [6.734, 9.429, 7.909], [9.28, 9.691, 7.724], [1.032, 0.646, 7.595], [7.911, 3.237, 10.281], [1.556, 2.703, 12.147], [1.539, 8.133, 11.562], [10.432, 10.447, 5.426], [4.257, 4.004, 6.338], [9.272, 1.796, 13.829], [8.937, 4.621, 12.229], [1.355, 9.716, 11.374], [10.288, 10.099, 11.341], [0.467, 5.274, 8.737], [4.823, 8.709, 13.797], [9.128, 7.841, 12.151], [1.92, 10.479, 12.714], [6.55, 6.152, 6.222], [5.604, 9.897, 23.762], [8.07, 8.477, 22.42], [3.054, 10.02, 23.876], [1.447, 4.983, 15.509], [9.642, 8.501, 18.701], [0.409, 1.238, 21.918], [10.187, 1.535, 15.768], [0.077, 10.048, 23.919], [9.906, 1.474, 23.566], [3.466, 0.104, 19.756], [0.372, 8.375, 21.895], [7.474, 6.562, 20.303], [9.673, 4.811, 23.433], [2.699, 2.993, 20.11], [4.667, 10.297, 13.88], [4.245, 6.581, 19.817], [5.064, 3.762, 19.804], [0.409, 4.774, 21.917], [3.166, 6.678, 23.803], [8.094, 4.626, 22.249], [4.486, 1.836, 20.109], [0.67, 3.137, 23.712], [8.539, 6.503, 23.894], [6.826, 10.082, 22.193], [2.889, 1.286, 17.149], [9.126, 10.127, 15.084], [5.676, 5.041, 21.802], [0.736, 7.07, 18.655], [5.634, 1.421, 21.957], [3.923, 8.502, 19.494], [4.309, 8.36, 23.314], [1.999, 3.133, 22.187], [5.658, 8.393, 16.656], [2.822, 8.387, 21.9], [1.71, 10.083, 22.269], [5.62, 2.912, 16.154], [4.361, 1.174, 23.567], [1.781, 0.266, 18.482], [4.882, 6.549, 16.718], [9.731, 8.152, 23.471], [0.479, 6.563, 23.775], [5.387, 8.689, 21.497], [2.899, 4.925, 21.959], [5.892, 1.417, 18.75], [5.887, 1.864, 24.574], [3.19, 4.978, 19.416], [0.196, 1.06, 19.318], [8.756, 3.083, 24.275], [7.035, 6.452, 22.376], [7.686, 8.287, 19.276], [8.145, 0.993, 22.845], [9.936, 5.577, 17.922], [4.428, 5.061, 23.468], [6.875, 4.506, 20.029], [6.839, 4.877, 18.04], [7.804, 10.112, 20.237], [7.69, 8.273, 17.156], [3.585, 3.138, 23.637], [1.793, 8.804, 19.151], [5.816, 8.702, 18.767], [1.282, 1.567, 14.6], [5.658, 6.89, 23.75], [2.839, 1.269, 22.045], [1.792, 6.587, 22.205], [6.492, 1.322, 16.835], [1.559, 6.191, 20.204], [6.117, 4.416, 24.254], [8.454, 0.888, 17.458], [9.634, 8.921, 16.668], [6.076, 8.211, 14.686], [8.761, 1.202, 19.41], [6.946, 2.93, 23.335], [3.876, 4.219, 17.525], [3.467, 8.266, 14.653], [3.298, 10.396, 15.538], [4.074, 4.867, 14.818], [0.56, 7.623, 16.466], [9.392, 5.415, 14.808], [2.266, 6.061, 17.893], [8.064, 3.694, 14.035], [3.511, 1.954, 14.207], [8.909, 3.207, 16.0], [10.102, 6.237, 12.953], [5.389, 1.495, 12.865], [3.622, 8.727, 17.374], [6.558, 5.168, 14.986], [8.042, 2.91, 20.048], [10.262, 4.651, 16.346], [5.32, 10.369, 16.386], [5.559, 4.754, 16.699], [2.783, 6.68, 15.942], [2.743, 3.15, 15.903], [5.977, 3.552, 13.193], [0.7, 2.961, 16.861]]}, "structure_after_r2SCAN": {"cell_angstrom": [10.5, 10.5, 30.0], "elements": "Si Si O O Si O Si O Si Si O O O O O O Si O O Si O O Si O O O O O Si O O O O Si O O Si Si O O Si O Si Si O O Si Si O O O O O O Si O O O O O O O Si O O Si O Si Si O O Si O O O O O O Hf O Hf O O O Hf O O O O O O O Hf O O Hf O O O Hf O Hf Hf Hf Hf O Hf O Hf Hf O Hf O O O O O Hf O O Hf Hf O O Hf Hf O O O O O O O O O Hf Hf O O O Hf O Hf Hf O O Yb O O O O Yb O O Yb Yb O O O Ta O Ta Yb Yb O O", "tags": "0101000011100001110111100100111111100110000111000101011000111001111011102221111221112111112212221111212212212112212121122121211112111222112111121111111111111111111111", "positions_angstrom": [[4.026, 0.804, 6.395], [8.847, 4.508, 10.611], [7.85, 9.579, 5.549], [8.185, 5.864, 10.024], [6.425, 9.243, 6.306], [7.815, 1.216, 8.763], [9.622, 6.257, 6.224], [5.628, 2.714, 9.042], [5.043, 7.23, 11.333], [2.65, 2.633, 10.892], [1.556, 5.664, 12.033], [0.784, 2.546, 5.704], [5.471, 4.987, 5.755], [0.204, 5.222, 5.524], [9.85, 6.064, 7.843], [6.151, 7.473, 10.179], [6.928, 2.079, 9.823], [2.052, 9.946, 9.849], [6.724, 6.075, 7.816], [6.733, 6.169, 9.414], [10.289, 4.38, 9.9], [3.492, 3.916, 10.403], [2.392, 1.558, 13.099], [9.876, 7.841, 5.877], [8.093, 5.905, 5.714], [4.868, 8.639, 12.087], [2.8, 4.302, 5.643], [1.184, 4.244, 7.717], [5.567, 5.118, 13.712], [6.452, 1.296, 11.107], [1.434, 6.358, 9.444], [2.082, 1.989, 9.534], [7.203, 1.361, 14.537], [4.702, 4.004, 9.319], [5.698, 5.066, 9.979], [3.598, 0.368, 7.928], [8.024, 10.09, 8.672], [2.073, 6.673, 10.913], [5.433, 6.209, 12.555], [4.524, 2.376, 6.239], [1.084, 0.961, 6.007], [5.212, 10.276, 5.922], [9.383, 9.387, 6.119], [8.948, 9.356, 11.525], [0.753, 10.597, 16.865], [3.658, 1.657, 11.728], [1.238, 4.073, 6.105], [2.177, 0.593, 8.717], [4.113, 4.438, 7.896], [8.143, 10.291, 12.611], [6.049, 7.687, 5.908], [3.65, 6.808, 10.668], [2.629, 0.649, 5.526], [8.179, 9.407, 10.115], [8.517, 0.628, 13.896], [6.734, 9.429, 7.909], [9.28, 9.691, 7.724], [1.032, 0.646, 7.595], [7.934, 3.257, 10.301], [1.585, 2.687, 12.155], [1.507, 8.093, 11.557], [10.432, 10.447, 5.426], [4.257, 4.004, 6.338], [9.494, 1.947, 13.818], [9.052, 4.722, 12.218], [1.416, 9.699, 11.322], [10.362, 10.124, 11.29], [0.467, 5.274, 8.737], [4.839, 8.911, 13.662], [9.152, 7.918, 12.174], [2.063, 10.486, 12.587], [6.55, 6.152, 6.222], [6.272, 10.221, 23.65], [8.737, 8.802, 22.308], [3.722, 10.345, 23.764], [1.712, 5.155, 15.445], [9.868, 8.624, 18.608], [1.121, 1.559, 21.83], [10.408, 1.674, 15.714], [0.745, 10.373, 23.807], [10.573, 1.798, 23.454], [3.726, 0.346, 19.691], [1.055, 8.704, 21.81], [7.93, 6.859, 20.164], [10.34, 5.136, 23.321], [3.104, 3.258, 19.995], [4.683, 10.494, 13.838], [4.681, 6.869, 19.613], [5.438, 4.009, 19.771], [1.095, 5.089, 21.824], [3.833, 7.002, 23.691], [8.762, 4.95, 22.137], [4.898, 2.082, 20.035], [1.337, 3.461, 23.6], [9.206, 6.828, 23.782], [7.493, 10.406, 22.081], [3.094, 1.484, 17.122], [9.347, 10.246, 15.015], [6.291, 5.375, 21.695], [1.024, 7.282, 18.581], [6.301, 1.746, 21.845], [4.104, 8.739, 19.186], [4.976, 8.685, 23.202], [2.666, 3.457, 22.075], [5.954, 8.634, 16.501], [3.489, 8.712, 21.788], [2.378, 10.408, 22.157], [5.871, 3.14, 16.042], [5.028, 1.498, 23.455], [1.948, 0.624, 18.494], [5.159, 6.8, 16.588], [10.399, 8.477, 23.359], [1.146, 6.888, 23.663], [6.191, 8.875, 21.494], [3.567, 5.25, 21.847], [6.297, 1.659, 18.665], [6.554, 2.189, 24.462], [3.592, 5.278, 19.326], [0.295, 1.411, 19.218], [9.424, 3.408, 24.163], [7.702, 6.777, 22.264], [7.893, 8.586, 19.178], [8.812, 1.318, 22.733], [10.307, 5.719, 17.904], [5.096, 5.386, 23.356], [7.225, 4.865, 19.882], [7.13, 5.18, 17.906], [8.156, 10.411, 20.073], [7.924, 8.55, 17.049], [4.253, 3.462, 23.525], [2.02, 9.118, 18.947], [6.03, 9.016, 18.627], [1.512, 1.32, 14.588], [6.325, 7.214, 23.638], [3.506, 1.594, 21.933], [2.46, 6.912, 22.093], [6.714, 1.525, 16.664], [2.062, 6.601, 20.12], [6.785, 4.741, 24.142], [8.683, 1.125, 17.245], [9.914, 9.099, 16.615], [6.121, 8.434, 14.534], [8.88, 1.559, 19.187], [7.614, 3.255, 23.223], [4.19, 4.456, 17.462], [3.486, 8.425, 14.472], [3.355, 10.521, 15.535], [4.309, 5.071, 14.77], [0.843, 7.808, 16.415], [9.618, 5.578, 14.752], [2.59, 6.318, 17.827], [8.245, 3.838, 14.01], [3.604, 2.2, 14.135], [9.152, 3.398, 15.965], [10.288, 6.36, 12.877], [5.494, 1.676, 12.864], [3.862, 8.888, 17.157], [6.79, 5.4, 14.843], [8.331, 3.264, 19.949], [10.517, 4.826, 16.274], [5.509, 10.594, 16.305], [5.838, 5.017, 16.584], [3.036, 6.851, 15.825], [3.042, 3.36, 15.863], [6.159, 3.73, 13.124], [0.984, 3.11, 16.672]]}, "run_times": ["melt and quench of 2 cells with the learned potential PET-MAD, 64 runs (166 atoms): 2,061 to 5,567 s each on 4 vCPUs (AMD EPYC, Intel Xeon).", "r²SCAN relaxation in VASP, 128 runs (166 atoms): 935 to 7,889 s each on 16 vCPUs (AMD EPYC, Intel Xeon).", "HSE06 single point in VASP, 4 runs (166 atoms): 1,552 to 1,945 s each on 16 vCPUs (AMD EPYC)."]}